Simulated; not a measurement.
{"formula": "CsUS3", "space_group": "P6_3/mmc", "property": "magnetic ordering temperature, exchange couplings and magnons", "method": {"name": "r²SCAN+rVV10 fit to collinear orders' energies, with a classical Monte Carlo", "program": "The DFT code and UppASD 6.0.2", "known_error": "Our tests had too few crystals with such spins to give its error."}, "notes": ["These values belong to the calculated collinear order, which may well not be the real one, and another order would have others.", "The couplings are from the energies of collinear orders, with the relaxed crystal held. 10 runs were made, in cells of up to 20 atoms. The k-meshes have 32 to 80 points.", "The Curie–Weiss temperature is much rougher than an ordering temperature, and can have the wrong sign where couplings compete.", "With the same couplings, quantum spins S would have mean-field and Curie–Weiss temperatures (S + 1)/S times as large as these classical ones.", "The remaining notes are on the crystal's structure and ground state.", "A partly filled 5f shell has several states in r²SCAN, and a calculation can end in one that is up to 0.1 eV per atom above the lowest, with another gap and another ranking of the magnetic orders.", "The ground state's moments on uranium are the spins alone, without the orbital moments that spin–orbit coupling brings. The real moments on uranium, and their order, may be quite different, or they may vanish.", "r²SCAN puts the filled 5f levels of uranium too high and the empty ones too low, so the real gap may be much wider than r²SCAN's.", "With spin–orbit coupling a gap in r²SCAN+rVV10 is usually too narrow, so it needn't be nearer the real one than the gap without.", "r²SCAN+rVV10 can choose the wrong magnetic order, or give one to a crystal that really has none."], "caution": "Some of these results are doubtful; see the notes after them.", "values": {"neel_temperature_K": null}, "structure": {"cell": {"a": 7.365, "c": 6.784}, "sites": [["Cs", "2c", "1/3", "2/3", 0.25], ["U", "2a", 0, 0, 0], ["S", "6h", 0.8424, 0.6848, 0.25]], "relaxed_in": "r²SCAN+rVV10", "starting_structure": "a calculated one from the Alexandria database"}, "ground_state": {"method": "r²SCAN+rVV10", "program": "dft", "energy_above_hull_meV_per_atom": 23, "magnetic_order": "antiferromagnetic"}, "notes_on_the_results": {"notes": ["Because of the f moments of U, none of the figures below is given as a value.", "They are fitted to E = −Σ J e·e over pairs of unit vectors, so a positive J favours parallel spins. There are 3 couplings, out to 7.4 Å, which take in those of longer bonds. The fit misses the energies by 0.11 meV per spin, where those energies span 4.4 meV per spin. So large a misfit could hide weak couplings that matter, so the results are rough. The spins are U 1.0 μB, by the orders' net moments. Spin–orbit coupling is left out, and the functional describes the f moments of U badly, so what follows may be far from the truth.", "The chief couplings in meV, each with the first atom's number of such neighbours and how their spins lie: U–U −1.57 (2 at 3.39 Å, half opposed), −1.09 (2 at 6.78 Å, opposed), −0.15 (6 at 7.37 Å, 67% opposed).", "All of one atom's couplings add up to: U +2.48 meV. In such a sum each counts as positive where it favours this order. In the model, parallel spins lie 4.3 meV per spin above this order, with the structure held.", "Cooled in UppASD, the model ends in a spiral or canted state, 0.36 meV per spin below this order. That gain is 22.4% of the cooled state's energy. In that state the U–U pairs at 3.39 Å that are parallel in this order have a mean cosine of −0.34, and the U–U pairs at 3.39 Å that are opposed in this order have a mean cosine of −0.34.", "In a classical Monte Carlo (UppASD) the cooled state orders at 4.2 K, against 12 K in mean field. That state isn't the collinear order that was calculated. Many other orders have almost the same energy, and the order in which the simulated sample began may only be frozen in, so the Monte Carlo's figure is an upper bound. The Curie–Weiss temperature is −24 K for these classical spins."]}, "run_times": {"this_property": ["r²SCAN+rVV10 single point, 8 runs (20 atoms, spin-polarised): from 9 s (48 k-points) to 50 s (32 k-points) on 16 vCPUs (Intel Xeon), summing to 2.4 min.", "r²SCAN+rVV10 single point, 2 runs (10 atoms, 80 k-points, spin-polarised): 16 to 17 s each on 4 vCPUs (Intel Xeon).", "UppASD, classical Heisenberg Monte Carlo temperature scan with the model's ground state (4 spins and 20 couplings per cell, supercells of some thousands of spins): 1.7 min on 16 vCPUs (AMD EPYC).", "Together these used 69 vCPU-minutes."]}}